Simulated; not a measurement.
{"formula": "MgNiAl", "space_group": "Imma", "property": "orbital make-up of the electronic states", "method": {"name": "r²SCAN, with Löwdin's projections of the states", "program": "our DFT code", "known_error": "In our tests on 61 crystals, our DFT code and VASP agreed within 0.05 eV on a centre and 1 point on a share nine times in ten, but another choice of orbitals often changes a share by 10 to 60% of itself, and typically moves a centre by 0.1 eV, or by 0.3 for an early metal's d and 0.7 for a metal's p."}, "notes": ["Our DFT code projects the states on free atoms' orbitals, made orthogonal by Löwdin's method, and our own script averages over energy, so counts and shares are approximate.", "A shell's centre is the mean energy of the middle 80% of its filled states, over all its element's atoms, and its marks are the means around their 10% and 90% points. Its count includes its share of the bonds, so a formally empty shell has one too.", "Energies are from the Fermi level, and states are counted down to −12 eV, or −17 for Al 3p. A shell may have gaps between its marks, so its centre is a mean and needn't be a level. Weight in a distant band can pull a mark far out, and the centre too.", "Densities of states are of both spins, and are converged to about 5%, except beside narrow peaks and in dips. Those at the Fermi level are averaged over about 0.1 eV, so beside a steep edge they take in its tail.", "The rest of the states lies in shells that aren't named, such as most elements' outer s, or in no orbital, as between the atoms. Most metals' empty p shells aren't projected on, so their neighbours' counts and shares take in part of that weight."], "structure": {"cell": {"a": 5.089, "b": 5.124, "c": 6.738}, "sites": [["Mg", "4e", 0, 0.25, 0.6115], ["Ni", "4c", 0.25, 0.25, 0.25], ["Al", "4a", 0, 0, 0]], "relaxed_in": "r²SCAN", "starting_structure": "a calculated one from the Alexandria database"}, "values": {"filled_shells": {"Ni 3d": {"electrons_per_atom": 9.0, "centre_eV": -1.93, "lower_mark_eV": -3.2, "upper_mark_eV": -0.9}, "Al 3p": {"electrons_per_atom": 2.9, "centre_eV": -3.54, "lower_mark_eV": -6.8, "upper_mark_eV": -0.7}}, "states_at_the_fermi_level_per_eV_per_atom": 0.31, "mean_states_per_eV_per_atom_in_ranges_from_the_fermi_level": {"−1.5 to 0 eV": 0.8, "−0.3 to 0 eV": 0.39, "0 to 0.3 eV": 0.33, "0 to 1.5 eV": 0.28}, "shares_at_the_fermi_level_percent": {"Ni 3d": 41, "Al 3p": 39, "the rest": 20}, "states_at_the_fermi_level_per_eV_per_atom_of_its_element": {"Ni 3d": 0.39, "Al 3p": 0.37}}, "ground_state": {"method": "r²SCAN", "program": "our DFT code", "energy_above_hull_meV_per_atom": 75, "magnetic_order": "none"}, "notes_on_the_results": {"notes": ["Within 1.5 eV of the Fermi level the density of states, per eV and atom and averaged over about 0.1 eV, is highest (1.56) at −1.10 eV. It stays above half of that from −2.98 to −0.88 eV, which reaches beyond those 1.5 eV. Within 1.5 eV of the Fermi level it is lowest (0.22) at +1.10 eV."]}, "run_times": {"this_property": ["Our DFT code, r²SCAN single point with density of states (6 atoms, 10×10×10 k-mesh, 18×18×18 k-mesh for the density of states): 20 s on 16 vCPUs (Intel Xeon)."]}}